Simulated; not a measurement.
{"material": "AlN with Zn on 12.5% of the cation sites and Ge on 12.5% of the cation sites, stress-free", "wanted": "its permittivity, stiffness and piezoelectric constants", "series": ["AlN with 6 Zn on cation sites and 6 X on cation sites, in a cell of 48 formula units, stress-free: the element X changes", "AlN with 6 X on cation sites and 6 Ge on cation sites, in a cell of 48 formula units, stress-free: the element X changes", "AlN with n Zn on cation sites and n Ge on cation sites, in a cell of 48 formula units, stress-free: the number n changes"], "method": "Plane-wave PAW DFT in our DFT code, at 0 K, in a neutral periodic cell of 48 formula units, Al36Zn6Ge6N48, with a smooth cutoff centred at 570 eV (510 in HSE06). Structures were searched with the learned potential PET-MAD, and relaxed on the forces of r²SCAN+rVV10. The cations are in one fixed quasi-random arrangement. The cell's a and c are relaxed, and it keeps its hexagonal shape. Values in r²SCAN, PBEsol, LDA and HSE06 are each relaxed again in that functional, on its own lattice. Gaps are between the last filled and the first empty level on four k-points that include Γ, after a search for lower electronic states. Optical permittivities and Born charges are by perturbation theory, on k-points that our DFT code refines. The ions' harmonic response, the stiffness and the Berry phases are by finite differences on the k-point (¼, ¼, ¼), and in HSE06 on those four points.", "definitions": "Permittivities are relative and at fixed strain, stiffnesses are at fixed field, and piezoelectric constants are the proper ones. All are those of one domain, with no part from moving walls, hopping defects or a change of phase. Axis 3 is c, from a cation to the anion that it bonds along c, and the tensors are averaged about it. d33f = e33/C33 and e31f = e31 − e33·C13/C33 are a clamped film's, kt² = e33²/(e33² + ε₀·ε33·C33), and the sound speed is the longitudinal one at open circuit. The effective polar frequency is that at which one vibration with all the Born charges' strength would give the ions' part of the permittivity. The shifts are means along axis 3, for a field or a strain along it, and linearity is tested only there. Coordinations are Hoppe's effective ones.", "known_errors": ["Mean errors of r²SCAN+rVV10 against measurements at room temperature, with marks that were set beforehand: undoped wurtzites' stiffness, 5% on 15 values (mark 10%); undoped wurtzites' piezoelectric constants, 17% on 6 values (mark 20%); undoped wurtzites' static permittivity, 8% on 5 values (mark 15%); AlScN's stiffness, 5% on 14 values (mark 10%) and 8% on 6 changes with doping (mark 50%); AlScN's piezoelectric constants e, 10% on 11 values (mark 20%) and 22% on 2 changes with doping (mark 50%); AlScN's piezoelectric constants d, 13% on 7 values (mark 30%); d33 in wurtzite alloys other than AlScN, 57% on 4 values (mark 30%), which misses; their gain in d33, 37% on 6 changes with doping (mark 50%); AlN alloys' coupling, 36% on 7 values (mark 30%) and 65% on 2 changes with doping (mark 50%), which misses; AlN alloys' sound speed, 6% on 5 values (mark 7%) and 20% on 3 changes with doping (mark 50%); AlN alloys' static permittivity, 19% on 8 values (mark 20%); wurtzites' optical permittivity, 12% on 11 values (mark 10%) and 37% on 5 changes with doping (mark 50%), which misses.", "For AlN and its alloys alone, the sizes were off by these amounts: static permittivity −35 to +15% (9 values); constants e −13 to +24% (14 values); constants d −22 to +28% (9 values); coupling −4 to +94% (7 values); stiffness −16 to +14% (19 values); optical permittivity −6 to −3% (3 values).", "Most alloys' measured values are films' or resonators', and laboratories differ by up to about half, so that error may not all be the method's. Strained films, GaN's piezoelectric constants and hosts other than AlN, GaN and ZnO weren't checked against measurements.", "Against denser k-meshes, in three alloys, the semilocal permittivities, stiffnesses and e33 moved by 0.2% at most, and the shears' e by under 2%.", "In 8 polar cells VASP, along our DFT code's patterns of shifts, differed on average by 12.6% in the ions' part of ε33, 1.2% in e33 and 0.3% in C33.", "In 12 nitride alloys, the standard deviation between two or three quasi-random arrangements was 0 to 8% in e33, 1 to 12% in d33f and 0 to 5% in ε33."], "phases": {"wurtzite": {"static_permittivity_33": {"r²SCAN+rVV10": 9.76, "r²SCAN": 9.8, "PBEsol": 10.47, "LDA": 10.15, "HSE06": 9.68}, "static_permittivity_11": {"r²SCAN+rVV10": 8.5, "r²SCAN": 8.53, "PBEsol": 9.08, "LDA": 8.83, "HSE06": 8.4}, "optical_permittivity_33": {"r²SCAN+rVV10": 4.78, "r²SCAN": 4.76, "PBEsol": 5.23, "LDA": 5.11, "HSE06": 4.61}, "optical_permittivity_11": {"r²SCAN+rVV10": 4.57, "r²SCAN": 4.55, "PBEsol": 4.97, "LDA": 4.86, "HSE06": 4.43}, "e33_C_per_m2": {"r²SCAN+rVV10": 1.22, "r²SCAN": 1.17, "PBEsol": 1.28, "LDA": 1.34, "HSE06": 1.23}, "e31_C_per_m2": {"r²SCAN+rVV10": -0.54, "r²SCAN": -0.52, "PBEsol": -0.57, "LDA": -0.6, "HSE06": -0.54}, "e15_C_per_m2": {"r²SCAN+rVV10": -0.33, "r²SCAN": -0.31, "PBEsol": -0.36, "LDA": -0.38, "HSE06": -0.33}, "d33_pm_per_V": {"r²SCAN+rVV10": 4.3, "r²SCAN": 4.1, "PBEsol": 4.9, "LDA": 4.9, "HSE06": 4.4}, "d31_pm_per_V": {"r²SCAN+rVV10": -1.9, "r²SCAN": -1.8, "PBEsol": -2.2, "LDA": -2.2, "HSE06": -1.9}, "d15_pm_per_V": {"r²SCAN+rVV10": -3.1, "r²SCAN": -2.9, "PBEsol": -3.6, "LDA": -3.7, "HSE06": -3.0}, "d33f_pm_per_V": {"r²SCAN+rVV10": 3.23, "r²SCAN": 3.1, "PBEsol": 3.64, "LDA": 3.62, "HSE06": 3.3}, "e31f_C_per_m2": {"r²SCAN+rVV10": -0.87, "r²SCAN": -0.83, "PBEsol": -0.94, "LDA": -0.99, "HSE06": -0.88}, "thickness_coupling_kt2_percent": {"r²SCAN+rVV10": 4.4, "r²SCAN": 4.0, "PBEsol": 4.8, "LDA": 5.1, "HSE06": 4.5}, "C33_GPa": {"r²SCAN+rVV10": 378, "r²SCAN": 375, "PBEsol": 351, "LDA": 371, "HSE06": 373}, "C11_GPa": {"r²SCAN+rVV10": 379, "r²SCAN": 377, "PBEsol": 352, "LDA": 371, "HSE06": 378}, "C12_GPa": {"r²SCAN+rVV10": 136, "r²SCAN": 132, "PBEsol": 131, "LDA": 139, "HSE06": 135}, "C13_GPa": {"r²SCAN+rVV10": 103, "r²SCAN": 100, "PBEsol": 102, "LDA": 108, "HSE06": 104}, "C44_GPa": {"r²SCAN+rVV10": 107, "r²SCAN": 108, "PBEsol": 98, "LDA": 102, "HSE06": 109}, "sound_speed_along_c_km_per_s": {"r²SCAN+rVV10": 9.91, "r²SCAN": 9.89, "PBEsol": 9.61, "LDA": 9.77, "HSE06": 9.87}, "gap_eV": {"r²SCAN+rVV10": 2.49, "r²SCAN": 2.49, "PBEsol": 1.98, "LDA": 2.16, "HSE06": 3.45}, "lattice_constants_A": {"r²SCAN+rVV10": [3.124, 5.037], "r²SCAN": [3.128, 5.045], "PBEsol": [3.131, 5.048], "LDA": [3.105, 5.007], "HSE06": [3.127, 5.034]}, "what_explains_them_in_r²SCAN+rVV10": {"c_over_a": 1.613, "mean_u": 0.3798, "least_and_most_buckling_of_a_column_A": [0.51, 0.68], "volume_per_cation_site_A3": 21.28, "density_g_per_cm3": 4.018, "by_element": {"Al": {"coordination": 3.9, "bond_A": 1.886, "bader_charge_e": 2.5, "born_charge_11_33_e": [2.58, 2.71], "shift_against_N_pm_per_MV_per_cm": 0.21, "shift_against_N_pm_per_percent_of_strain": 0.86}, "Ge": {"coordination": 3.9, "bond_A": 1.874, "bader_charge_e": 2.07, "born_charge_11_33_e": [3.06, 3.22], "shift_against_N_pm_per_MV_per_cm": 0.22, "shift_against_N_pm_per_percent_of_strain": 0.89}, "Zn": {"coordination": 3.9, "bond_A": 2.013, "bader_charge_e": 1.11, "born_charge_11_33_e": [1.78, 1.94], "shift_against_N_pm_per_MV_per_cm": 0.25, "shift_against_N_pm_per_percent_of_strain": 1.02}, "N": {"coordination": 3.9, "bond_A": 1.896, "bader_charge_e": -2.27, "born_charge_11_33_e": [-2.54, -2.68]}}, "largest_shear_stress_that_the_held_shape_leaves_GPa": 0.2, "effective_polar_frequency_11_33_per_cm": [627, 587], "ions'_part_of_the_permittivity_33": {"linear": 4.98, "between fields of ±1 MV/cm": 4.98}, "with_the_ions_clamped": {"e33_C_per_m2": -0.55, "C33_GPa": 472}, "ions'_part_of_e33_C_per_m2": {"linear": 1.77, "between strains of ±0.5%": 1.77}}}}, "changes": {"from": "AlN, stress-free", "the wurtzite phase's static permittivity along c": {"r²SCAN+rVV10": 0.61, "r²SCAN": 0.63, "PBEsol": 0.68, "LDA": 0.62, "HSE06": 0.53, "methods_agree_on_the_sign": "yes"}, "the wurtzite phase's e33, in C/m²": {"r²SCAN+rVV10": -0.29, "r²SCAN": -0.29, "PBEsol": -0.31, "LDA": -0.3, "HSE06": -0.3, "methods_agree_on_the_sign": "yes"}, "the wurtzite phase's d33 with its plane clamped, in pm/V": {"r²SCAN+rVV10": -0.69, "r²SCAN": -0.71, "PBEsol": -0.84, "LDA": -0.81, "HSE06": -0.72, "methods_agree_on_the_sign": "yes"}, "the wurtzite phase's thickness coupling kt², in %": {"r²SCAN+rVV10": -2.4, "r²SCAN": -2.4, "PBEsol": -2.8, "LDA": -2.8, "HSE06": -2.6, "methods_agree_on_the_sign": "yes"}, "the wurtzite phase's C33, in GPa": {"r²SCAN+rVV10": -6, "r²SCAN": -9, "PBEsol": -3, "LDA": 0, "HSE06": -8, "methods_agree_on_the_sign": "too close to tell"}}, "r²SCAN+rVV10_structure_of_the_wurtzite_phase": {"cell_A": [[9.371, 0.0, 0.0], [0.0, 10.82, 0.0], [0.0, 0.0, 10.074]], "fractional_positions": {"Al": "0.9981 0.9988 0.9982; 0.1664 0.2500 0.9989; 0.0021 0.1647 0.2501; 0.1649 0.4128 0.2505; 0.0010 0.9994 0.5012; 0.1671 0.2469 0.5026; 0.0008 0.1665 0.7482; 0.1646 0.4141 0.7483; 0.0002 0.4980 0.9959; 0.9974 0.6664 0.2541; 0.1670 0.9225 0.2533; 0.9998 0.5016 0.5055; 0.1603 0.7541 0.5041; 0.9989 0.6674 0.7473; 0.1666 0.9166 0.7474; 0.3313 0.1650 0.2499; 0.4985 0.4148 0.2490; 0.4986 0.2465 0.5024; 0.3302 0.4986 0.9981; 0.5016 0.7502 0.9921; 0.5007 0.9235 0.2540; 0.5030 0.7551 0.5044; 0.5003 0.9163 0.7501; 0.8343 0.2500 0.9947; 0.6661 0.1639 0.2524; 0.6658 0.9995 0.5006; 0.8333 0.2449 0.5037; 0.6641 0.1665 0.7465; 0.8332 0.4154 0.7488; 0.6695 0.5001 0.9939; 0.8313 0.7534 0.9946; 0.8325 0.9217 0.2536; 0.6666 0.4997 0.5056; 0.8356 0.7536 0.5040; 0.6687 0.6675 0.7486; 0.8341 0.9187 0.7497", "Ge": "0.1668 0.7510 0.9947; 0.4999 0.2513 0.9990; 0.3329 0.6655 0.2498; 0.3316 0.4965 0.5035; 0.8359 0.4140 0.2524; 0.6694 0.6685 0.2534", "Zn": "0.3390 0.9989 0.9982; 0.3330 0.0012 0.5032; 0.3343 0.1642 0.7478; 0.5021 0.4144 0.7493; 0.3341 0.6712 0.7469; 0.6663 0.9984 0.9994", "N": "0.9988 0.9999 0.1882; 0.1638 0.2517 0.1890; 0.9990 0.1670 0.4373; 0.1646 0.4198 0.4374; 0.9996 0.0021 0.6889; 0.1543 0.2552 0.6857; 0.0003 0.1662 0.9402; 0.1655 0.4180 0.9404; 0.9975 0.4997 0.1900; 0.1667 0.7476 0.1892; 0.9974 0.6640 0.4390; 0.1539 0.9099 0.4344; 0.9985 0.5007 0.6917; 0.1542 0.7530 0.6867; 0.0007 0.6648 0.9426; 0.1570 0.9096 0.9387; 0.3332 0.9988 0.2018; 0.5028 0.2515 0.1903; 0.3325 0.1807 0.4331; 0.4997 0.4215 0.4366; 0.3326 0.9882 0.6977; 0.5095 0.2467 0.6816; 0.3352 0.1785 0.9509; 0.5000 0.4202 0.9564; 0.3308 0.5010 0.1926; 0.5012 0.7455 0.1901; 0.3324 0.6655 0.4373; 0.5110 0.9101 0.4359; 0.3236 0.4964 0.6821; 0.5125 0.7511 0.6852; 0.3306 0.6650 0.9537; 0.5031 0.9054 0.9337; 0.6682 0.0010 0.2007; 0.8331 0.2530 0.1886; 0.6678 0.1686 0.4382; 0.8337 0.4155 0.4382; 0.6695 0.0007 0.6888; 0.8339 0.2503 0.6905; 0.6652 0.1793 0.9368; 0.8350 0.4175 0.9407; 0.6706 0.5012 0.1916; 0.8315 0.7496 0.1896; 0.6688 0.6648 0.4372; 0.8343 0.9163 0.4412; 0.6794 0.5061 0.6869; 0.8342 0.7508 0.6905; 0.6686 0.6639 0.9411; 0.8435 0.9121 0.9356"}}, "run_times": ["one phase's search with PET-MAD, and its r²SCAN+rVV10 relaxations in our DFT code, 2 runs (96 atoms): 119 to 354 s each on 8 vCPUs (AMD EPYC, Intel Xeon).", "r²SCAN+rVV10 relaxations and responses to fields and strains, for 1 phase, in our DFT code (96 atoms): 966 s on 16 vCPUs (AMD EPYC).", "the phases relaxed again in r²SCAN, in our DFT code, with steps from PET-MAD (96 atoms): 48 s on 8 vCPUs (Intel Xeon).", "r²SCAN relaxations and responses to fields and strains, for 1 phase, in our DFT code (96 atoms): 692 s on 16 vCPUs (Intel Xeon).", "the phases relaxed again in PBEsol, in our DFT code, with steps from PET-MAD (96 atoms): 41 s on 8 vCPUs (Intel Xeon).", "PBEsol relaxations and responses to fields and strains, for 1 phase, in our DFT code (96 atoms): 1,068 s on 16 vCPUs (Intel Xeon).", "the phases relaxed again in LDA, in our DFT code, with steps from PET-MAD (96 atoms): 49 s on 8 vCPUs (Intel Xeon).", "LDA relaxations and responses to fields and strains, for 1 phase, in our DFT code (96 atoms): 696 s on 16 vCPUs (Intel Xeon).", "HSE06 relaxations and responses to fields and strains, for 1 phase, in our DFT code (96 atoms): 6,972 s on 16 vCPUs (AMD EPYC)."]}